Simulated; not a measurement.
{"material": "amorphous Hf₅₁Ti₃₅Zr₁₄ oxide", "nominal_atomic_percent": {"Hf": 17.0, "O": 66.67, "Ti": 11.67, "Zr": 4.67}, "how_its_cells_were_made": "The learned potential PET-MAD-S 1.6 cooled 6 melts of about 100 atoms (starting temperature 3700 to 4400 K) at 81 to 98 K/ps, with its pressure corrected to DFT's, to 45% of their starting temperature, and then to 300 K in a few ps. VASP, in r²SCAN+rVV10 without spin, then relaxed each glass's atoms and volume at 0 K. Springs kept the hot anions from pairing. So fast a quench leaves more disorder than a real glass has, and the composition may really crystallise or unmix.", "cells": 6, "density": {"method": "The volume that VASP's r²SCAN+rVV10 gave after the learned potential's quench.", "known_error": "It was 4% from the measured density (root mean square) in 45 oxide glasses and dense films.", "g_per_cm3": 7.08}, "thermal_conductivity": {"method": "Calculated by the harmonic theory of Allen and Feldman, in r²SCAN+rVV10 without spin, by our plane-wave PAW DFT code. That relaxed each cell's atoms again at its volume, to 0.003 eV/Å, and found its force constants by perturbation theory, at 500 eV and Γ. They were interpolated to 4×4×4 wavevectors, with the long-ranged forces of the Born charges. A mode's diffusivity sums its couplings to the others by the heat flux, and we gave that sum's delta function a Gaussian's standard deviation of 1.2 meV, which is four spacings of the lower half of the modes. The modes have Bose–Einstein statistics, and the structure is frozen at every temperature. Anharmonicity, the long free paths of sound waves, any electrons' heat and a film's interfaces are left out.", "known_error": "It usually reads low, and it failed its check on films. For about 55 bulk oxide glasses at room temperature, it gave a median 0.8 of the measured value, and 0.65 to 1.1 for eight in ten. About a quarter of those were measured as diffusivities, which we multiplied by our own heat capacities. For 19 oxide and nitride films the median was 0.8 too, but that range was 0.5 to 1.6, and it predicted the changes between one laboratory's films no better than assuming none. In–Zn and In–Ga–Zn oxides read 0.45 to 0.75, and no oxide of Hf or Zr could be checked. Other temperatures are nearly unchecked, and the cold values can be much lower still, as Si₃N₄'s was at 100 K.", "numerical_tests": "In tests on three to fourteen oxide cells each, other k-points, a higher cutoff or HSE06 moved the value at 300 K by under 2%. Twice the atoms moved Al₂O₃'s by 2%, and SiO₂'s by −1 ± 8%. VASP's force constants, with our own sum, agreed within 3% in two cells.", "cautions": ["Some of these results are doubtful; see the notes after them."], "at_300_k_w_per_m_k": 0.898, "its_standard_error_over_the_cells": 0.03, "by_cell_at_300_k_w_per_m_k": {"1": 0.951, "2": 0.933, "3": 0.851, "4": 0.95, "5": 0.918, "6": 0.784}, "thermal_diffusivity_at_300_k_mm2_per_s": 0.347, "by_temperature_w_per_m_k": {"100 K": 0.409, "150 K": 0.587, "200 K": 0.724, "250 K": 0.825, "300 K": 0.898, "400 K": 0.991, "500 K": 1.04, "600 K": 1.08}, "notes_on_the_results": {"cautions": ["In cells 3, 4 and 5, some interpolated modes away from Γ are imaginary, and are left out.", "In cell 4, halving or doubling the Gaussian changes the value at 100 K by 10%."]}}, "minimum_thermal_conductivity": {"method": "Cahill and Pohl's formula, for comparison, with the speeds of sound from Voigt's averages of VASP's r²SCAN+rVV10 elastic constants. For those a learned potential proposed how the ions follow a strain.", "known_error": "For about 75 oxides and nitrides, the value at 300 K was a median 1.0 times the measured one, and 0.7 to 1.6 for eight in ten. Such cells' Young's moduli average about a fifth under the measured ones, so the speeds are probably a tenth low.", "longitudinal_and_transverse_speeds_km_per_s": [5.25, 2.69], "at_300_k_w_per_m_k": 1.0, "at_high_temperature_w_per_m_k": 1.1}, "thermodynamics": {"method": "Our harmonic sums over the same r²SCAN+rVV10 modes of our DFT code, at constant volume.", "known_error": "They weren't checked against measurements. They leave out anharmonicity, expansion, the glass transition and the configurational entropy.", "heat_capacity_j_per_g_k": {"100 K": 0.143, "150 K": 0.221, "200 K": 0.284, "250 K": 0.331, "300 K": 0.365, "400 K": 0.41, "500 K": 0.435, "600 K": 0.45}, "vibrational_entropy_at_300_k_j_per_k_and_mole_of_atoms": 19.0, "zero_point_energy_mev_per_atom": 70.5}, "vibrations": {"method": "Our sums over the same harmonic r²SCAN+rVV10 modes and Allen–Feldman diffusivities of our DFT code, with the cells pooled. A participation ratio is 1 where all atoms share a mode's energy equally.", "known_error": "They weren't checked against measurements. In four cells of various glasses, VASP's wavenumbers agreed within about 5 cm⁻¹ (root mean square). So small a cell describes the lowest band poorly, and overstates a localised mode's participation ratio.", "columns": ["per cent of the modes", "their mean diffusivity in mm²/s", "per cent of the conductivity at 300 K", "their mean participation ratio at Γ", "per cent of the infrared intensity at Γ, by the Born charges of every cell"], "by_wavenumber_per_cm": {"0 to 50": [1.5, 0.91, 5.3, 0.18, 0.2], "50 to 100": [6.7, 0.483, 12.3, 0.21, 0.8], "100 to 150": [8.8, 0.385, 12.7, 0.26, 1.4], "150 to 200": [8.2, 0.35, 10.4, 0.36, 3.6], "200 to 250": [8.0, 0.322, 9.0, 0.4, 6.5], "250 to 300": [8.0, 0.319, 8.6, 0.4, 9.9], "300 to 350": [7.7, 0.317, 7.8, 0.39, 10.7], "350 to 400": [7.3, 0.31, 6.8, 0.4, 10.5], "400 to 450": [7.3, 0.303, 6.1, 0.39, 12.8], "450 to 500": [7.3, 0.297, 5.5, 0.36, 11.4], "500 to 550": [6.6, 0.285, 4.4, 0.34, 9.7], "550 to 600": [5.6, 0.298, 3.5, 0.31, 6.7], "600 to 650": [4.5, 0.29, 2.5, 0.3, 4.9], "650 to 700": [2.9, 0.289, 1.5, 0.29, 2.7], "700 to 750": [3.3, 0.315, 1.6, 0.28, 2.0], "750 to 800": [3.2, 0.272, 1.2, 0.21, 2.2], "800 to 850": [1.8, 0.184, 0.4, 0.12, 1.7], "850 to 900": [1.0, 0.308, 0.3, 0.08, 1.7], "900 to 950": [0.4, 0.096, 0.0, 0.03, 0.7]}}, "dielectric_response": {"method": "Perturbation theory in r²SCAN+rVV10 by our DFT code, on a shifted 2×2×2 mesh, with the ions' part from the harmonic modes at Γ. One soft mode can dominate that part in a cell, so these are medians over every cell.", "known_error": "These weren't themselves checked against measurements. In 356 oxide cells both constants were a median 2% above those of a method in VASP, whose static constant erred by about 25% against measured oxides. That one was 1.6 to 1.8 times too high for five of nine films with much La or Zr, and only 0.4 to 0.6 of the four highest measured constants, those of Nb₂O₅, SrTa₂O₆, LaLuO₃ and a bismuth borate.", "electronic_dielectric_constant": 4.82, "static_dielectric_constant": 27.0, "mean_born_charges_e": {"Hf": 5.23, "O": -2.55, "Ti": 4.79, "Zr": 5.35}}, "run_times": ["r²SCAN+rVV10 relaxation, perturbation theory with a field and Allen–Feldman sums in our DFT code, 6 runs (99 to 102 atoms): 677 to 905 s each on 16 vCPUs (AMD EPYC)."]}